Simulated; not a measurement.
{"formula": "CdF2", "space_group": "Fm-3m", "property": "Seebeck coefficient against doping and temperature", "of": {"carriers": "electrons"}, "method": {"name": "Boltzmann equation at a constant relaxation time, on HSE06's bands with spin–orbit coupling, as our own script fitted them to its levels and r²SCAN's", "program": "Our DFT code and BoltzTraP2 26.3.1", "known_error": "In our only tests with gaps over 1 eV in r²SCAN, on three oxides and TiCoSb, whose gaps reach 2.2 eV, it fell short of all 14 measured coefficients, typically by a third."}, "notes": ["BoltzTraP2 interpolated the bands from 126 k-points that symmetry leaves distinct, and misses further points near the edges by about 1 meV.", "Each mass is that of one parabolic band with as many electrons and the same conductivity or Seebeck coefficient.", "While one sign of carrier conducts, the coefficient depends on how the relaxation time changes with energy, and not on its length. The second set of values has scattering in proportion to the density of states, which in doped crystals missed measurements by more, nearly always falling short, and sometimes had the wrong sign.", "The highest power factor is sought among the dopings of 10¹⁷ to 10²¹ per cm³ that give the coefficient the carriers' own sign, and leave the Fermi level within 0.5 eV of the gap.", "Doping only moves the Fermi level in the static crystal's bands, which is crude at 10²¹ per cm³. Phonon drag and polarons are left out, and whether the crystal can be so doped or so heated isn't calculated.", "The remaining notes are on the crystal's structure and ground state.", "The gap of a halide in r²SCAN is typically 25 to 35% too narrow, by our tests."], "caution": "Some of these results are doubtful; see the notes after them.", "structure": {"cell": {"a": 5.389}, "sites": [["Cd", "4a", 0, 0, 0], ["F", "8c", 0.25, 0.25, 0.25]], "relaxed_in": "r²SCAN", "starting_structure": "a measured one from the Crystallography Open Database"}, "values": {"net_doping_per_cm3": [1e+18, 1e+19, 1e+20, 1e+21], "seebeck_coefficient_microvolt_per_K": {"300 K": [-382, -193, -58, null], "600 K": [-471, -276, -108, null], "900 K": [-524, -328, -147, null]}, "seebeck_coefficient_with_scattering_by_density_of_states_microvolt_per_K": {"300 K": [-333, -152, -38, null], "600 K": [-424, -231, -75, null], "900 K": [-476, -281, -108, null]}, "conductivity_over_relaxation_time_1e18_per_ohm_m_s": {"300 K": [0.067, 0.67, 6.4, null], "600 K": [0.066, 0.65, 6.4, null], "900 K": [0.065, 0.64, 6.3, null]}, "fermi_level_above_the_conduction_band_bottom_eV": {"300 K": [-0.05, 0.02, 0.18, null], "600 K": [-0.15, -0.02, 0.17, null], "900 K": [-0.28, -0.09, 0.15, null]}, "conductivity_mass_in_electron_masses": {"300 K": [0.42, 0.42, 0.44, null], "600 K": [0.43, 0.43, 0.44, null], "900 K": [0.44, 0.44, 0.45, null]}, "seebeck_mass_in_electron_masses": {"300 K": [0.42, 0.42, 0.42, null], "600 K": [0.42, 0.42, 0.42, null], "900 K": [0.42, 0.42, 0.43, null]}, "highest_power_factor_over_relaxation_time_1e10_W_per_m_K2_s": {"300 K": 2.7, "600 K": 7.6, "900 K": 14}, "doping_at_that_power_factor_per_cm3": {"300 K": 2e+19, "600 K": 7e+19, "900 K": 1e+20}, "seebeck_coefficient_at_that_power_factor_microvolt_per_K": {"300 K": -130, "600 K": -131, "900 K": -132}, "gap_of_these_bands_eV": 5.2}, "ground_state": {"method": "r²SCAN", "program": "our DFT code", "energy_above_hull_meV_per_atom": 0, "magnetic_order": "none"}, "notes_on_the_results": {"notes": ["The bands are r²SCAN's, corrected by a fit to HSE06's own levels at 58 k-points. Near the edges the fit misses a point that is left out of it by about 1 meV, on average.", "The bands have a gap of 5.20 eV, against a gap of 3.79 eV in r²SCAN with spin–orbit coupling.", "Within 0.3 eV of their bottom, the conduction bands have minima at Γ (one valley).", "A null Seebeck coefficient at one doping is where the Fermi level would lie over 0.5 eV beyond the gap, which wasn't calculated.", "The remaining notes are on the crystal's structure and ground state.", "Only estimates put some other structures of this formula higher, so one may still be lower. They rest on stored DFT results in our DFT code's r²SCAN+rVV10 and VASP's r²SCAN+D4, shifted by a fit to the scale of our DFT code's r²SCAN. Only the shift depends on structures that a learned potential relaxed."]}, "run_times": {"this_property": ["Our DFT code, r²SCAN+SOC single point with band energies, 4 runs (3 atoms, 6×6×6 k-mesh): from 7 s (bands at 10 k-points) to 11 s (bands at 113 k-points) on 4 vCPUs (Intel Xeon), summing to 34 s.", "Gaussian-process model of a hybrid's correction to the bands, 3 runs: 1 to 2 s each on 4 vCPUs, summing to 5 s.", "Our DFT code, HSE06+SOC single point with band energies, 2 runs (3 atoms, 5×5×5 k-mesh, light settings): 17 s (bands at 28 k-points) and 20 s (bands at 20 k-points) on 16 vCPUs (Intel Xeon).", "BoltzTraP2, band interpolation and Boltzmann transport (3 atoms, 7 bands, 126 irreducible k-points): 14 s on 4 vCPUs (AMD EPYC).", "BoltzTraP2, band interpolation and search for valleys (3 atoms, 7 bands, 126 irreducible k-points): 6 s on 4 vCPUs (AMD EPYC).", "Together these used 14 vCPU-minutes."]}}